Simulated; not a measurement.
{"formula": "LuCoC2", "space_group": "Amm2", "property": "orbital make-up of the electronic states", "method": {"name": "r²SCAN, with Löwdin's projections of the states", "program": "our DFT code", "known_error": "In our tests on 61 crystals, our DFT code and VASP agreed within 0.05 eV on a centre and 1 point on a share nine times in ten, but another choice of orbitals often changes a share by 10 to 60% of itself, and typically moves a centre by 0.1 eV, or by 0.3 for an early metal's d and 0.7 for a metal's p."}, "notes": ["Our DFT code projects the states on free atoms' orbitals, made orthogonal by Löwdin's method, and our own script averages over energy, so counts and shares are approximate.", "A shell's centre is the mean energy of the middle 80% of its filled states, over all its element's atoms, and its marks are the means around their 10% and 90% points. Its count includes its share of the bonds, so a formally empty shell has one too.", "Energies are from the Fermi level, and states are counted down to −12 eV, or −17 for Lu 5d and C 2p. A shell may have gaps between its marks, so its centre is a mean and needn't be a level. Weight in a distant band can pull a mark far out, and the centre too.", "Densities of states are of both spins, and are converged to about 5%, except beside narrow peaks and in dips. Those at the Fermi level are averaged over about 0.1 eV, so beside a steep edge they take in its tail.", "The rest of the states lies in shells that aren't named, such as most elements' outer s, or in no orbital, as between the atoms. Most metals' empty p shells aren't projected on, so their neighbours' counts and shares take in part of that weight.", "The d shell of Lu is wide enough to take in part of the neighbours' states, so its weight in the filled states and at the Fermi level can be too high.", "r²SCAN puts Lu's filled 4f levels too high, so their centre is too shallow.", "These states are calculated without spin–orbit coupling, which would split Lu 4f."], "caution": "The crystal's structure or ground state is in some doubt; see the notes after the results.", "structure": {"cell": {"a": 3.435, "b": 4.442, "c": 5.911}, "sites": [["Lu", "2a", 0, 0, 0], ["Co", "2b", 0.5, 0, 0.3833], ["C", "4e", 0.5, 0.1549, 0.6928]], "relaxed_in": "r²SCAN", "starting_structure": "a calculated one from the Materials Project"}, "values": {"filled_shells": {"Lu 5d": {"electrons_per_atom": 2.0, "centre_eV": -4.24, "lower_mark_eV": -11.6, "upper_mark_eV": -0.9}, "Lu 4f": {"electrons_per_atom": 14.0, "centre_eV": -4.65, "lower_mark_eV": -4.8, "upper_mark_eV": -4.5}, "Co 3d": {"electrons_per_atom": 7.8, "centre_eV": -1.94, "lower_mark_eV": -4.9, "upper_mark_eV": -0.5}, "C 2p": {"electrons_per_atom": 3.3, "centre_eV": -5.37, "lower_mark_eV": -10.2, "upper_mark_eV": -1.8}}, "states_at_the_fermi_level_per_eV_per_atom": 0.38, "mean_states_per_eV_per_atom_in_ranges_from_the_fermi_level": {"−1.5 to 0 eV": 0.68, "−0.3 to 0 eV": 0.37, "0 to 0.3 eV": 0.31, "0 to 1.5 eV": 0.27}, "shares_at_the_fermi_level_percent": {"Co 3d": 58, "C 2p": 18, "Lu 5d": 17, "the rest": 7}, "states_at_the_fermi_level_per_eV_per_atom_of_its_element": {"Lu 5d": 0.25, "Lu 4f": 0.005, "Co 3d": 0.88, "C 2p": 0.14}}, "ground_state": {"method": "r²SCAN", "program": "our DFT code", "energy_above_hull_meV_per_atom": 0, "magnetic_order": "none"}, "notes_on_the_results": {"notes": ["Within 1.5 eV of the Fermi level the density of states, per eV and atom and averaged over about 0.1 eV, is highest (1.03) at −1.20 eV. It stays above half of that from −1.43 to −0.33 eV. Within 1.5 eV of the Fermi level it is lowest (0.21) at +0.65 eV.", "The remaining notes are on the crystal's structure and ground state.", "Learned potentials relaxed some other structures of this formula and put them higher, and DFT didn't calculate them, so one may still be lower."]}, "run_times": {"this_property": ["Our DFT code, r²SCAN single point with density of states (4 atoms, 10×10×10 k-mesh, 19×19×19 k-mesh for the density of states): 61 s on 4 vCPUs (AMD EPYC)."]}}